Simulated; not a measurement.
{"formula": "C5H5O2N3", "space_group": "P2_1/m", "property": "refractive index and optical absorption", "method": {"name": "r²SCAN+rVV10 by independent particles, moved to HSE06's gap, without excitons, local fields, phonons or spin–orbit coupling", "program": "dft", "known_error": "In our tests on three crystals of molecules or rare-gas atoms the refractive index was 6 to 9% too high, partly because their relaxed cells are denser than the measured ones."}, "notes": ["Local fields, which are strong in a molecule or a molecular ion, would lower the index most along its bonds, and can halve the birefringence, though they hardly changed a carbonate's.", "The onsets rest on HSE06's gap, which is too narrow in such crystals, and leave out excitons, which lower a real edge and so take back much of that error, or reverse it. In our two tests, that gap lay 0.3 and 0.4 eV above the measured edge of absorption.", "Coordinates of k are in the reciprocal axes of the conventional cell.", "The remaining notes are on the crystal's structure and ground state.", "In a crystal of molecules, the gap in r²SCAN+rVV10 was typically 35 to 45% narrower than by G₀W₀ in our tests."], "values": {"refractive_index_at_long_wavelengths": 1.71, "electronic_permittivity": 2.92, "refractive_index_at_589_nm": 1.74, "refractive_index_at_589_nm_by_polarisation": {"nearly perpendicular to the bc plane": 1.54, "at 6° from c": 1.73, "along b": 1.91}, "birefringence_at_long_wavelengths": 0.343, "birefringence_at_589_nm": 0.371, "abbe_number": 39, "onset_of_direct_absorption_at_1_per_μm_eV": 5.35, "onset_above_band_gap_eV": 0.12, "onset_of_direct_absorption_at_10_per_μm_eV": 5.59, "direct_absorption_at_589_nm_per_μm": 0, "efficiency_of_an_ideal_solar_cell_0.5_μm_thick_by_direct_absorption_percent": 0.0}, "structure": {"cell": {"a": 3.627, "b": 9.463, "c": 8.091, "beta": 99.11}, "sites": [["C", "2e", 0.2022, 0.25, 0.0303], ["C", "4f", 0.2667, 0.1794, 0.4653], ["C", "4f", 0.3484, 0.129, 0.773], ["H", "2e", 0.4492, 0.25, 0.1263], ["H", "4f", 0.0404, 0.1548, 0.0431], ["H", "4f", 0.1827, 0.092, 0.3825], ["O", "4f", 0.2788, 0.0089, 0.8079], ["N", "2e", 0.3105, 0.25, 0.865], ["N", "4f", 0.4956, 0.173, 0.6303]], "relaxed_in": "r²SCAN+rVV10", "starting_structure": "a measured one from the Crystallography Open Database"}, "ground_state": {"method": "r²SCAN+rVV10", "program": "dft", "energy_above_hull_meV_per_atom": 375, "magnetic_order": "none"}, "notes_on_the_results": {"notes": ["Every transition is moved up by 1.04 eV, which makes the least direct gap 5.34 eV, as in HSE06. The band gap in HSE06 is 5.23 eV, and without phonons nothing is absorbed between the two.", "The transition across r²SCAN+rVV10's least direct gap, at a point near k = (0.47, 0, −0.1), is weak: its Kane energy 2|p|²/m is 0.22 eV, as a mean over polarisations. The first transition at that point whose mean Kane energy is 1 eV or more lies 0.81 eV higher.", "Some polarisation reaches 1 per μm at 5.34 eV, and at 6.26 eV all of them do, a spread of 0.92 eV. The first polarisation lies along b and the last at 20° from a, 90° apart.", "Up to 12 eV, the mean ε₂, smoothed by 0.1 eV, has peaks of 0.67 at 5.6 eV, 6.4 at 6.9 eV and 2.3 at 10.2 eV.", "The remaining notes are on the crystal's structure and ground state.", "Its volume ends 6% smaller than in the measured structure from which it began. The calculation leaves out thermal and zero-point expansion.", "Another structure of this formula, a measured one (COD 2004980) in space group P2_1/c, made of separate C₅H₅O₂N₃ molecules whose atoms are bonded differently, lies 196 meV per atom below the crystal."]}, "run_times": {"this_property": ["HSE06 single point with band energies (30 atoms, 20 k-points, bands at 7 k-points): 15 s on 16 vCPUs (AMD EPYC).", "r²SCAN+rVV10 single point with independent-particle optics (30 atoms, 72 k-points, 122 bands, k·p interpolation between the k-points): 24 s on 16 vCPUs (AMD EPYC).", "r²SCAN+rVV10 single point with independent-particle optics (30 atoms, 72 k-points, 1 k-point for the optics, 45 empty bands): 14 s on 16 vCPUs (AMD EPYC).", "Together these used 14 vCPU-minutes."]}}